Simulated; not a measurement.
{"formula": "PtSeS", "space_group": "P3m1", "property": "dielectric response", "method": {"name": "r²SCAN perturbation theory for the field, and r²SCAN+rVV10 finite displacements for the vibrations, at 0 K", "program": "dft"}, "notes": ["The indices and the reflectance, at normal incidence, hold well below the gap and above the vibrations, and the polarisability is by Clausius and Mossotti's relation. A single permittivity is a mean over directions, and the single index and the reflectance follow from the mean electronic permittivity. The principal indices are listed lowest first, and the birefringence is their spread.", "Tensors have x along a and y in the plane of a and b, and a Born tensor is that of the atom at its site's listed position, with a row for each direction of the field.", "The listed frequencies are harmonic, at Γ and transverse, with each degenerate set given once. Stability away from Γ wasn't calculated.", "The static permittivity is for a cell that keeps its shape, so it leaves out any part from a piezoelectric strain.", "The values leave out spin–orbit coupling."], "caution": "Some of these results are doubtful; see the notes after them.", "values": {"static_permittivity": 20.5, "electronic_permittivity": 18.8, "ionic_permittivity": 1.64, "refractive_index": 4.34, "principal_refractive_indices": [3.696, 4.626, 4.626], "birefringence": 0.93, "reflectance_below_the_gap": 0.391, "electronic_polarisability_Å3_per_formula_unit": 12.1, "static_permittivity_tensor": [[23.8, 0, 0], [0, 23.8, 0], [0, 0, 13.8]], "electronic_permittivity_tensor": [[21.4, 0, 0], [0, 21.4, 0], [0, 0, 13.7]], "born_charges_e": [{"site": "Pt", "mean": 2.08, "tensor": [[3.23, 0, 0], [0, 3.23, 0], [0, 0, -0.22]]}, {"site": "Se", "mean": -0.45, "tensor": [[-0.96, 0, 0], [0, -0.96, 0], [0, 0, 0.56]]}, {"site": "S", "mean": -1.62, "tensor": [[-2.27, 0, 0], [0, -2.27, 0], [0, 0, -0.33]]}], "infrared_active_frequencies_cm-1": [209, 230, 284, 317], "permittivity_that_each_adds": [0.13, 0.03, 1.47, 0.01], "other_optical_frequencies_cm-1": [], "highest_polar_longitudinal_frequency_cm-1": 317}, "structure": {"cell": {"a": 3.641, "c": 5.179}, "sites": [["Pt", "1a", 0, 0, 0], ["Se", "1b", "1/3", "2/3", 0.256], ["S", "1c", "2/3", "1/3", 0.7678]], "relaxed_in": "r²SCAN+rVV10", "starting_structure": "a calculated one from the Materials Project"}, "ground_state": {"method": "r²SCAN+rVV10", "program": "dft", "energy_above_hull_meV_per_atom": 11, "magnetic_order": "none"}, "notes_on_the_results": {"notes": ["The least direct gap is only 0.70 eV in r²SCAN+rVV10, whose gaps are usually too narrow, so the electronic permittivity and the figures that grow with it may be too large. In our tests r²SCAN's ε∞ was 7% above measurement in GaAs, but 29% in Cu₂O, whose band edge has d states.", "Of the 1.64 that the ions add to the mean permittivity, 1.47 comes from the vibration at 284 cm⁻¹ (kinetic energy 84% S and 16% Pt) and 0.13 from that at 209 cm⁻¹ (74% Se and 20% Pt). The polar vibrations' mean frequency, weighted by what each adds and taken over inverse squares, is 274 cm⁻¹.", "The lowest optical vibration's kinetic energy is 74% Se and 20% Pt, and the highest one's 88% S and 12% Pt.", "With so narrow a gap the electronic permittivity can be far off.", "The remaining notes are on the crystal's structure and ground state.", "In r²SCAN+rVV10, a gap as narrow as this crystal's is often half the real one, or less."], "on_the_method": {"known_error": "In our tests against measurements, in r²SCAN, electronic permittivities over 5, in transition metals' compounds, were typically 16% too high (12 crystals), and static ones from 20 to 40 were 16% off (20, mostly measured at room temperature)."}}, "run_times": {"this_property": ["r²SCAN+rVV10 finite-difference Γ-point phonons with their ground state (3 atoms, 700 k-points): 20 s on 16 vCPUs (AMD EPYC).", "r²SCAN DFPT permittivity and Born charges with their ground state (3 atoms, 700 k-points, further k-points of its own for the field's response): 63 s on 4 vCPUs (AMD EPYC).", "Together these used 9.5 vCPU-minutes."]}}